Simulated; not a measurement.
{"material": "amorphous SiO₂/largely crystalline HfO₂ with an oxide layer of 75% W and 25% Pb", "family": "dipole layers between amorphous silica and largely crystalline hafnia", "design": {"dopant": "Pb", "codopant": "W", "share": 75}, "added_cations_1e14_per_cm2": {"Pb": 1.81, "W": 5.44}, "method": "Learned potentials made this structure. NEP89 quenched the two films, and PET-MAD relaxed them, and then, with every mass set to 25 u, melted the middle of the stack at 5000 K, held it at 3200 K for 4.5 ps, cooled it to 1400 K in 9 ps and then to 100 K, and relaxed it. r²SCAN at 500 eV (PAW, Γ point, dipole correction) then relaxed it for up to 12 steps, towards 0.12 eV/Å. Atoms tagged 0 stayed where the potentials put them, and those tagged 2 moved as one body. The undoped stacks' and crystalline oxides' values were calculated beforehand in the DFT code, with the same PAW files. A threshold shift is the vacuum step of a blank, which is the same stack with a layer of HfO₂, less this stack's.", "check_against_measurements": "This method missed its check: for six elements, differences between mean shifts were 0.32 V off, where 0.25 was allowed and predicting no change gives 0.44. That supports a large change's direction, and not its size. The other quantities are unchecked. No measured shift was compared for Pb. No measured shift was compared for W.", "limits": "There is no silicon channel, gate metal or fixed charge, and the layer was put at the interface by hand. The potentials have no explicit long-range electrostatics. PET-MAD's energies favour large dipoles more than r²SCAN's do, so it probably exaggerates differences between layers. The slab's free faces can set its gap. The melt's height is fixed by an assumed volume for each oxide, which the added thickness mostly repeats.", "note": "This is one small glass. Its step scatters from glass to glass by 0.6 to 1.2 V, depending on the layer, so only the mean of many is a prediction. A state's shares are as the DFT code divides it among the atoms, and another division would give other shares.", "zero_of_the_shifts": "The blank only adds HfO₂ to HfO₂, which should shift nothing, yet its vacuum step lies 0.26 ± 0.05 V from that of the stack with no layer, for an unknown cause. So the zero of these shifts is unsure by about that much, and those from the blank were mostly more negative than the measured ones.", "threshold_shift_of_all_cells_V": {"mean": -0.523, "standard_error": 0.065, "cells": 128, "mean_from_the_stack_with_no_layer": -0.258}, "r2SCAN": {"vacuum_step_hafnia_less_silica_eV": -1.126, "slab_gap_eV": 3.452, "highest_filled_state_shares": {"O": 0.95, "Si": 0.0, "Hf": 0.05, "W": 0.0, "Pb": 0.0}, "lowest_empty_state_shares": {"O": 0.36, "Si": 0.0, "Hf": 0.04, "W": 0.59, "Pb": 0.01}, "threshold_shift_V": -0.424, "largest_force_left_eV_per_angstrom": 0.11, "dopants": {"Pb": {"effective_coordination_number": 3.98, "oxygen_bond_angstrom": 2.383, "share_of_its_oxygens_on_Si": 0.11, "share_of_its_oxygens_on_Hf": 0.33}, "W": {"effective_coordination_number": 4.37, "oxygen_bond_angstrom": 1.828, "share_of_its_oxygens_on_Si": 0.12, "share_of_its_oxygens_on_Hf": 0.33}}, "Si_O_Si_bridges": 46, "oxygens_on_one_Si": 4, "O_O_bonds": 0}, "structure_from_the_learned_potentials": {"cell_angstrom": [10.5, 10.5, 31.0], "elements": "O O Si O O O O O O O Si O O O Si Si O O Si Si O O Si Si O O Si O Si Si O Si Si Si Si Si O Si Si O Si O Si O O O O O Si O O O O O O Si O O O O O O O Si O O Si O O O O O Hf O O Hf O O O O O Hf Hf Hf O Hf O O O O Hf O O O Hf O O Hf Hf O O O O O O O Hf O O O Hf Hf Hf O O O O O O O O Hf O O O Hf Hf Hf O Hf O Hf O O Hf O O O O Hf Hf Hf O O O W O O O O O W O Pb O O O W O W O O O O W O W O O Pb O O", "tags": "0101110100101101000010010111110001110000000001010000111101111101111110002112122122111122222122111122112112122111211221212211211212222112112212211111111111111111111111111111", "positions_angstrom": [[8.918, 8.432, 8.644], [3.361, 0.125, 12.444], [9.775, 1.052, 7.41], [7.951, 10.271, 10.385], [9.578, 8.341, 11.258], [5.806, 0.793, 11.619], [4.837, 8.443, 8.242], [6.956, 5.145, 19.807], [6.283, 1.078, 8.858], [0.777, 1.049, 6.823], [6.581, 7.877, 12.267], [5.702, 6.305, 5.814], [1.095, 10.345, 10.929], [4.788, 6.564, 10.205], [7.134, 6.383, 6.686], [2.485, 9.645, 11.447], [3.78, 4.45, 5.559], [2.109, 9.531, 5.698], [1.842, 8.138, 6.539], [5.511, 2.351, 8.212], [1.641, 7.172, 17.983], [2.535, 3.349, 7.512], [4.111, 5.93, 6.209], [7.891, 3.935, 10.638], [6.579, 3.515, 7.989], [2.217, 8.249, 12.127], [0.556, 1.18, 10.199], [3.91, 4.89, 11.995], [9.439, 8.079, 12.866], [8.423, 8.733, 10.166], [4.159, 5.885, 7.833], [8.142, 3.76, 7.711], [2.794, 3.078, 9.081], [0.649, 2.506, 12.803], [2.418, 4.399, 11.564], [10.146, 5.129, 12.536], [8.94, 2.442, 7.111], [2.239, 0.499, 6.396], [9.228, 8.556, 7.053], [8.087, 7.658, 6.284], [5.133, 6.892, 8.676], [8.111, 5.044, 6.686], [3.501, 2.99, 6.248], [4.367, 2.756, 9.281], [4.866, 2.257, 6.738], [10.447, 2.135, 11.374], [2.849, 6.98, 5.89], [6.382, 4.536, 10.783], [3.508, 9.333, 8.571], [3.264, 0.193, 7.677], [6.653, 6.576, 8.228], [2.259, 8.384, 8.108], [7.108, 7.907, 10.706], [10.37, 3.795, 13.457], [2.154, 3.036, 12.41], [4.942, 10.478, 12.734], [0.204, 7.961, 6.596], [2.418, 4.347, 9.962], [7.675, 2.344, 10.833], [5.947, 6.414, 12.544], [5.412, 8.929, 12.602], [7.017, 6.229, 16.436], [8.663, 4.085, 9.222], [6.895, 0.988, 10.418], [3.474, 9.609, 10.134], [8.844, 4.78, 11.646], [5.266, 5.544, 11.362], [1.857, 1.867, 9.549], [1.116, 5.349, 11.833], [9.102, 10.183, 6.801], [2.8, 1.732, 5.465], [9.939, 0.973, 9.03], [10.355, 8.03, 25.108], [5.183, 10.457, 21.915], [8.693, 2.689, 21.504], [6.854, 2.782, 25.11], [1.74, 2.593, 21.214], [1.607, 4.076, 25.482], [3.354, 1.307, 23.721], [8.587, 7.894, 21.788], [10.353, 9.282, 23.524], [3.355, 2.781, 25.108], [8.521, 1.192, 20.099], [10.306, 9.052, 21.433], [10.381, 2.484, 19.537], [8.615, 6.49, 20.334], [8.605, 1.637, 25.535], [3.354, 6.558, 23.723], [6.856, 6.557, 23.722], [8.603, 9.326, 25.482], [8.605, 5.445, 24.01], [8.544, 10.452, 21.88], [10.356, 6.56, 23.719], [1.604, 1.635, 25.533], [1.518, 0.844, 19.888], [7.853, 8.157, 13.222], [3.484, 0.104, 20.077], [10.485, 3.768, 21.341], [3.355, 8.031, 25.11], [5.104, 1.635, 25.534], [3.909, 8.656, 17.153], [10.206, 7.684, 19.852], [10.354, 1.308, 23.722], [8.715, 1.482, 18.041], [2.788, 4.908, 19.565], [5.105, 6.885, 25.534], [5.23, 6.607, 20.145], [6.854, 9.281, 23.526], [10.354, 4.032, 23.528], [1.572, 10.393, 21.811], [6.883, 9.098, 21.434], [5.192, 1.224, 20.277], [6.856, 8.03, 25.109], [1.54, 7.91, 21.594], [1.657, 5.147, 21.841], [5.1, 4.076, 25.483], [8.601, 4.077, 25.484], [5.161, 7.981, 21.667], [6.855, 1.308, 23.722], [5.122, 2.638, 21.757], [8.607, 6.885, 25.535], [5.104, 0.195, 24.009], [6.83, 10.477, 19.92], [10.182, 10.466, 19.987], [3.354, 4.031, 23.524], [3.373, 3.816, 21.368], [6.89, 3.796, 21.389], [1.603, 0.195, 24.007], [1.812, 8.034, 15.423], [5.104, 5.445, 24.01], [5.104, 9.325, 25.483], [8.603, 0.196, 24.009], [6.854, 4.03, 23.526], [6.028, 8.892, 16.084], [3.347, 9.036, 21.42], [1.603, 9.326, 25.48], [1.673, 9.774, 18.54], [8.538, 5.186, 21.896], [3.355, 9.28, 23.525], [10.355, 2.781, 25.11], [1.476, 6.571, 20.048], [1.604, 5.446, 24.01], [1.603, 6.885, 25.535], [5.172, 0.911, 17.266], [2.885, 10.493, 15.975], [1.985, 8.686, 17.104], [10.294, 5.2, 19.977], [4.543, 6.544, 15.254], [5.041, 5.201, 21.665], [3.388, 7.49, 20.027], [9.946, 6.567, 13.264], [2.75, 3.527, 18.184], [1.028, 3.992, 17.656], [2.514, 6.814, 13.764], [2.18, 1.804, 18.173], [6.945, 7.679, 19.86], [8.846, 4.04, 17.235], [10.226, 0.122, 15.019], [4.981, 6.329, 18.119], [5.525, 7.139, 16.546], [10.209, 9.187, 13.76], [4.03, 2.858, 19.544], [6.822, 2.497, 19.789], [0.655, 1.223, 13.761], [9.962, 2.743, 17.598], [5.139, 0.366, 14.334], [4.643, 10.282, 16.074], [0.0, 1.877, 16.127], [8.55, 0.34, 15.113], [6.533, 4.053, 17.702], [0.26, 9.665, 16.438], [3.79, 3.848, 16.855]]}, "structure_after_r2SCAN": {"cell_angstrom": [10.5, 10.5, 31.0], "elements": "O O Si O O O O O O O Si O O O Si Si O O Si Si O O Si Si O O Si O Si Si O Si Si Si Si Si O Si Si O Si O Si O O O O O Si O O O O O O Si O O O O O O O Si O O Si O O O O O Hf O O Hf O O O O O Hf Hf Hf O Hf O O O O Hf O O O Hf O O Hf Hf O O O O O O O Hf O O O Hf Hf Hf O O O O O O O O Hf O O O Hf Hf Hf O Hf O Hf O O Hf O O O O Hf Hf Hf O O O W O O O O O W O Pb O O O W O W O O O O W O W O O Pb O O", "tags": "0101110100101101000010010111110001110000000001010000111101111101111110002112122122111122222122111122112112122111211221212211211212222112112212211111111111111111111111111111", "positions_angstrom": [[8.918, 8.432, 8.644], [3.346, 0.142, 12.439], [9.775, 1.052, 7.41], [7.974, 10.313, 10.387], [9.563, 8.358, 11.249], [5.771, 0.846, 11.55], [4.837, 8.443, 8.242], [7.106, 5.63, 19.446], [6.283, 1.078, 8.858], [0.777, 1.049, 6.823], [6.56, 7.952, 12.256], [5.702, 6.305, 5.814], [1.083, 10.366, 10.938], [4.784, 6.596, 10.204], [7.134, 6.383, 6.686], [2.481, 9.662, 11.438], [3.78, 4.45, 5.559], [2.109, 9.531, 5.698], [1.842, 8.138, 6.539], [5.511, 2.351, 8.212], [1.778, 7.547, 17.628], [2.535, 3.349, 7.512], [4.111, 5.93, 6.209], [7.878, 3.969, 10.637], [6.579, 3.515, 7.989], [2.235, 8.234, 12.067], [0.56, 1.196, 10.187], [3.887, 5.0, 12.011], [9.41, 8.121, 12.856], [8.415, 8.766, 10.158], [4.159, 5.885, 7.833], [8.142, 3.76, 7.711], [2.794, 3.078, 9.081], [0.674, 2.585, 12.726], [2.416, 4.494, 11.538], [10.135, 5.185, 12.514], [8.94, 2.442, 7.111], [2.239, 0.499, 6.396], [9.228, 8.556, 7.053], [8.087, 7.658, 6.284], [5.133, 6.892, 8.676], [8.111, 5.044, 6.686], [3.501, 2.99, 6.248], [4.367, 2.756, 9.281], [4.866, 2.257, 6.738], [10.456, 2.211, 11.311], [2.849, 6.98, 5.89], [6.364, 4.564, 10.79], [3.508, 9.333, 8.571], [3.264, 0.193, 7.677], [6.653, 6.576, 8.228], [2.259, 8.384, 8.108], [7.078, 7.978, 10.694], [10.376, 3.839, 13.418], [2.171, 3.118, 12.366], [4.935, 10.57, 12.698], [0.204, 7.961, 6.596], [2.432, 4.371, 9.942], [7.671, 2.378, 10.84], [5.96, 6.477, 12.528], [5.422, 9.022, 12.627], [7.108, 6.626, 16.039], [8.663, 4.085, 9.222], [6.904, 1.02, 10.405], [3.466, 9.632, 10.126], [8.826, 4.832, 11.638], [5.266, 5.595, 11.372], [1.872, 1.861, 9.54], [1.091, 5.414, 11.791], [9.102, 10.183, 6.801], [2.8, 1.732, 5.465], [9.939, 0.973, 9.03], [10.495, 8.526, 24.747], [5.334, 10.949, 21.543], [8.833, 3.186, 21.154], [6.994, 3.278, 24.749], [1.865, 3.093, 20.885], [1.748, 4.572, 25.121], [3.495, 1.803, 23.36], [8.723, 8.387, 21.43], [10.493, 9.778, 23.163], [3.495, 3.277, 24.747], [8.66, 1.684, 19.761], [10.445, 9.54, 21.078], [10.516, 2.976, 19.165], [8.75, 6.989, 19.981], [8.745, 2.133, 25.173], [3.495, 7.054, 23.361], [6.996, 7.053, 23.361], [8.743, 9.822, 25.121], [8.745, 5.941, 23.648], [8.687, 10.943, 21.522], [10.496, 7.056, 23.357], [1.744, 2.131, 25.171], [1.644, 1.35, 19.584], [7.832, 8.216, 13.214], [3.615, 0.617, 19.758], [10.61, 4.267, 20.987], [3.495, 8.527, 24.748], [5.244, 2.131, 25.173], [4.064, 9.088, 16.989], [10.359, 8.164, 19.514], [10.494, 1.804, 23.361], [8.793, 1.974, 17.712], [2.879, 5.368, 19.195], [5.245, 7.381, 25.173], [5.376, 7.09, 19.808], [6.994, 9.777, 23.165], [10.494, 4.528, 23.167], [1.703, 10.886, 21.467], [7.016, 9.596, 21.075], [5.332, 1.708, 19.874], [6.996, 8.526, 24.748], [1.683, 8.409, 21.265], [1.794, 5.651, 21.477], [5.24, 4.572, 25.122], [8.741, 4.573, 25.123], [5.302, 8.468, 21.316], [6.995, 1.804, 23.361], [5.258, 3.122, 21.386], [8.747, 7.381, 25.173], [5.245, 0.691, 23.648], [6.984, 10.968, 19.566], [10.319, 10.966, 19.635], [3.494, 4.527, 23.163], [3.517, 4.289, 21.007], [7.019, 4.285, 21.035], [1.743, 0.692, 23.646], [2.072, 8.697, 15.124], [5.244, 5.942, 23.649], [5.244, 9.821, 25.121], [8.743, 0.692, 23.648], [6.994, 4.526, 23.165], [6.214, 9.348, 16.022], [3.488, 9.522, 21.067], [1.743, 9.822, 25.119], [1.848, 10.152, 18.367], [8.675, 5.684, 21.535], [3.495, 9.776, 23.164], [10.495, 3.277, 24.749], [1.612, 7.045, 19.741], [1.744, 5.942, 23.649], [1.743, 7.381, 25.173], [5.345, 1.349, 17.211], [3.029, 10.994, 15.958], [2.109, 9.127, 16.891], [10.419, 5.679, 19.615], [4.609, 7.148, 14.94], [5.181, 5.687, 21.307], [3.524, 7.951, 19.698], [9.928, 6.615, 13.263], [2.865, 4.007, 17.814], [1.157, 4.424, 17.22], [2.423, 6.976, 13.833], [2.332, 2.276, 17.885], [7.076, 8.173, 19.502], [8.998, 4.407, 16.702], [10.255, 0.261, 14.887], [5.113, 6.733, 17.792], [5.66, 7.582, 16.255], [10.165, 9.245, 13.747], [4.175, 3.372, 19.186], [6.967, 2.997, 19.438], [0.727, 1.249, 13.61], [10.098, 3.146, 17.213], [5.196, 0.63, 14.231], [4.772, 10.703, 16.029], [0.151, 2.091, 15.882], [8.603, 0.608, 14.973], [6.702, 4.446, 17.356], [0.279, 9.908, 16.385], [3.923, 4.273, 16.481]]}, "run_times": ["melt and quench of 2 cells with the learned potential PET-MAD, 64 runs (172 atoms): 2,232 to 5,396 s each on 4 vCPUs (AMD EPYC, Intel Xeon).", "r²SCAN relaxation, 128 runs (172 atoms): 120 to 1,000 s each on 16 vCPUs (AMD EPYC, Intel Xeon).", "HSE06 single point, 4 runs (172 atoms): 479 to 562 s each on 16 vCPUs (AMD EPYC)."]}